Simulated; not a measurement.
{"formula": "Ag2Al2Te3Se", "space_group": "C2", "property": "point defect", "of": {"defect": "Se on Te's site", "site": ["Te", "4c", 0.25, 0.7346, 0.7307]}, "method": {"name": "r²SCAN+rVV10 supercell at one k-point, searched from several starting structures in PBEsol, corrected for its size, and set against HSE06's band edges", "program": "VASP 6.6.1, with our DFT code for the band edges and the permittivity, and pydefect 0.10.1 for the correction", "known_error": "This sort of defect wasn't checked systematically, but donors' levels deeper than 0.1 eV were 0.4 eV from measured ones on average, and anion vacancies' 0.6 eV; formation energies were 0.5 eV off for Schottky and Frenkel pairs, nearly all in halides, and a like calculation of neutral oxygen vacancies was 0.8 eV off."}, "notes": ["Charges from +2 to −2 were calculated, in a supercell of 48 atoms whose images lie 11.6 Å apart. There, at one mean-value k-point, away from Γ, VASP relaxed 16 defect structures with PBEsol, and then, with r²SCAN+rVV10, the best at each charge that the defect held. A relaxation stops, often at its first step in the second functional, once it is predicted to gain under 4 meV more in the first or 8 meV in the second, and that gain is counted. One that runs out of steps may have up to 50 meV left. The size correction (after Kumagai and Oba) uses a static permittivity of 9.1 to 9.4 by axis. Of two sites it is on the one that is lowest at a charge of 0, by 0.03 eV in PBEsol. Its other charges were started only there, and on another site its levels may differ.", "An electron that might trap itself beside it wasn't sought. Only the nearest neighbours are listed, so longer bonds may be left out.", "The remaining notes are on the crystal's structure and ground state.", "r²SCAN+rVV10 puts Cu's and Ag's filled d levels too high, so such a compound's gap is typically 0.6 to 1.1 eV too narrow, and can close.", "With spin–orbit coupling a gap in r²SCAN+rVV10 is usually too narrow, so it needn't be nearer the real one than the gap without."], "values": {"host_band_gap_eV": 2.07, "stable_charges": [0], "transition_levels": [], "formation_energy_with_fermi_level_at_valence_band_top_eV": {"0": 0.11}, "formation_energy_with_fermi_level_in_mid_gap_eV": 0.11, "growth_for_these_energies": {"favours_the_defect": "most", "chemical_potentials_from_elements_at_0_K_eV": {"Se": -0.68, "Te": 0.0}, "in_equilibrium_with": ["the phases into which the crystal would decompose, in its place", "solid AgAlTe₂ from the Materials Project", "solid Ag₂Te from our own calculations", "solid Al₂Se₃ (structure by analogy)"]}}, "structure": {"cell": {"a": 13.175, "b": 6.289, "c": 6.218, "beta": 117.11}, "sites": [["Ag", "4c", 0.1188, 0, 0.8582], ["Al", "4c", 0.1205, 0.4774, 0.3822], ["Te", "2a", 0, 0.7102, 0], ["Te", "4c", 0.25, 0.7346, 0.7307], ["Se", "2b", 0, 0.27, 0.5]], "relaxed_in": "r²SCAN+rVV10", "starting_structure": "a calculated one from the Open Quantum Materials Database"}, "ground_state": {"method": "r²SCAN+rVV10", "program": "our DFT code", "energy_above_hull_meV_per_atom": 15, "magnetic_order": "none"}, "notes_on_the_results": {"notes": ["Aligned by the mean electrostatic potential, HSE06's valence-band top lies 0.33 eV below r²SCAN+rVV10's, and its conduction-band bottom 0.13 eV above r²SCAN+rVV10's, whose gap is 1.61 eV with the supercell's settings. These values leave out spin–orbit coupling, which narrows the ground state's gap by 0.13 eV. Unless it is said below, a deep level stays put while those edges move, so its depth changes by that edge's shift.", "The defect is neutral at every Fermi level, with no level in the gap.", "At a charge of 0, it has 2 Al at 2.43 Å and 2 Ag at 2.69 Å, where Te had 2 Al at 2.62 Å and 2 Ag at 2.77 Å.", "These energies put the crystal 16 meV per atom above its competing phases of other formulas, which is within the functional's error, so it is taken as level with them, which narrows the chemical potentials' range or fixes them."]}, "run_times": {"this_property": ["Our DFT code, r²SCAN single point, 2 runs (8 atoms): 12 s (48 k-points) and 15 s (180 k-points) on 4 vCPUs (AMD EPYC).", "Our DFT code, r²SCAN single point with band energies, 3 runs (8 atoms): from 7 s (48 k-points, bands at 5 k-points) to 23 s (75 k-points, bands at 4 k-points) on 4 vCPUs, summing to 46 s.", "Our DFT code, HSE06 single point with band energies (8 atoms, 50 k-points, bands at 3 k-points): 1.7 min on 16 vCPUs (AMD EPYC).", "Our DFT code, r²SCAN DFPT Γ-point phonons, permittivity and Born charges with their ground state (8 atoms, 72 k-points, 6×6×6 k-mesh for the density and further k-points of its own for the field's response): 6 s on one H100 GPU.", "pydefect, finite-size charge corrections, 12 runs: 2 to 3 s each on 4 vCPUs (AMD EPYC), summing to 25 s.", "Its runs, timed or not, include those on the perfect crystal, and any on an element, but not those behind its hull of competing phases."]}}